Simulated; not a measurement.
{"formula": "Na4Zr2Ge3O12", "space_group": "R-3c", "property": "infrared spectrum", "method": {"name": "r²SCAN, from the harmonic vibrations at Γ and the Born charges", "program": "dft", "known_error": "In our tests of r²SCAN on 200 measured infrared and Raman lines of 41 crystals, half of the frequencies were within 1.6% and nine in ten within 7%, soft ones worst, but no intensity was compared with a measurement."}, "notes": ["By symmetry, the optical modes are 9A1g + 20Eg, seen in Raman spectra alone; 11A2u + 21Eu, seen in infrared spectra alone; and 10A1u + 11A2g, seen in neither.", "Only a few kinds of bond are examined in naming a mode's motion, so it may also stretch others.", "The lines are at their harmonic, transverse frequencies. Stability away from Γ wasn't calculated. Intensities are areas, averaged over directions and for a mole of the formula as it's written. A relative one has the largest as 100, and is null where symmetry forbids the line. Brackets give the direction of the field that is absorbed. Only the main shares of the kinetic energy are given.", "The remaining notes are on the crystal's structure and ground state.", "The gap in r²SCAN is typically 20 to 30% too narrow, by our tests."], "caution": "Some of these results are doubtful; see the notes after them.", "values": {"infrared_active_lines": 32, "strongest_line_cm-1": 729, "its_intensity_km_per_mol": 4894, "total_intensity_km_per_mol": 16808, "highest_polar_longitudinal_frequency_cm-1": 950, "lines": [{"frequency_cm-1": 18, "symmetry": "A2g", "relative_intensity": null, "raman_active": false, "kinetic_energy": "O 97%", "motion": "turns GeO₄ groups"}, {"frequency_cm-1": 36, "symmetry": "Eg", "relative_intensity": null, "raman_active": true, "kinetic_energy": "O 72%, Ge 16%", "motion": "turns GeO₄ groups"}, {"frequency_cm-1": 55, "symmetry": "Eu (⊥ c)", "relative_intensity": 0, "raman_active": false, "kinetic_energy": "O 69%, Ge 28%"}, {"frequency_cm-1": 63, "symmetry": "Eu (⊥ c)", "relative_intensity": 0, "raman_active": false, "kinetic_energy": "Na 94%"}, {"frequency_cm-1": 75, "symmetry": "A2u (∥ c)", "relative_intensity": 2, "raman_active": false, "kinetic_energy": "Na 86%"}, {"frequency_cm-1": 75, "symmetry": "A2g", "relative_intensity": null, "raman_active": false, "kinetic_energy": "Na 84%"}, {"frequency_cm-1": 82, "symmetry": "Eg", "relative_intensity": null, "raman_active": true, "kinetic_energy": "Na 84%"}, {"frequency_cm-1": 108, "symmetry": "Eg", "relative_intensity": null, "raman_active": true, "kinetic_energy": "Zr 38%, O 29%, Na 19%"}, {"frequency_cm-1": 118, "symmetry": "A1u", "relative_intensity": null, "raman_active": false, "kinetic_energy": "O 86%", "motion": "turns GeO₄ groups"}, {"frequency_cm-1": 121, "symmetry": "A2g", "relative_intensity": null, "raman_active": false, "kinetic_energy": "Zr 28%, Ge 26%, O 26%"}, {"frequency_cm-1": 122, "symmetry": "Eu (⊥ c)", "relative_intensity": 0, "raman_active": false, "kinetic_energy": "Na 40%, Zr 32%"}, {"frequency_cm-1": 124, "symmetry": "Eg", "relative_intensity": null, "raman_active": true, "kinetic_energy": "O 36%, Zr 32%, Na 21%"}, {"frequency_cm-1": 125, "symmetry": "A1g", "relative_intensity": null, "raman_active": true, "kinetic_energy": "Zr 33%, Ge 31%, O 20%"}, {"frequency_cm-1": 125, "symmetry": "A2u (∥ c)", "relative_intensity": 1, "raman_active": false, "kinetic_energy": "O 82%", "motion": "turns GeO₄ groups"}, {"frequency_cm-1": 127, "symmetry": "A1u", "relative_intensity": null, "raman_active": false, "kinetic_energy": "Na 56%, Ge 17%, O 16%"}, {"frequency_cm-1": 133, "symmetry": "A2u (∥ c)", "relative_intensity": 0, "raman_active": false, "kinetic_energy": "O 67%, Ge 30%", "motion": "shifts GeO₄ groups"}, {"frequency_cm-1": 135, "symmetry": "Eg", "relative_intensity": null, "raman_active": true, "kinetic_energy": "Ge 46%, O 38%", "motion": "shifts GeO₄ groups"}, {"frequency_cm-1": 139, "symmetry": "A1g", "relative_intensity": null, "raman_active": true, "kinetic_energy": "Na 52%, O 37%"}, {"frequency_cm-1": 140, "symmetry": "Eg", "relative_intensity": null, "raman_active": true, "kinetic_energy": "Na 66%, O 20%"}, {"frequency_cm-1": 149, "symmetry": "Eu (⊥ c)", "relative_intensity": 13, "raman_active": false, "kinetic_energy": "Na 50%, O 41%"}, {"frequency_cm-1": 153, "symmetry": "Eu (⊥ c)", "relative_intensity": 0, "raman_active": false, "kinetic_energy": "Na 75%"}, {"frequency_cm-1": 154, "symmetry": "Eu (⊥ c)", "relative_intensity": 0, "raman_active": false, "kinetic_energy": "Na 89%"}, {"frequency_cm-1": 164, "symmetry": "Eg", "relative_intensity": null, "raman_active": true, "kinetic_energy": "Na 57%, O 25%"}, {"frequency_cm-1": 164, "symmetry": "A1g", "relative_intensity": null, "raman_active": true, "kinetic_energy": "O 58%, Na 29%"}, {"frequency_cm-1": 166, "symmetry": "A2g", "relative_intensity": null, "raman_active": false, "kinetic_energy": "Ge 52%, O 36%", "motion": "shifts GeO₄ groups"}, {"frequency_cm-1": 167, "symmetry": "A2u (∥ c)", "relative_intensity": 1, "raman_active": false, "kinetic_energy": "Na 82%"}, {"frequency_cm-1": 167, "symmetry": "Eu (⊥ c)", "relative_intensity": 14, "raman_active": false, "kinetic_energy": "Na 73%, O 18%"}, {"frequency_cm-1": 168, "symmetry": "A1u", "relative_intensity": null, "raman_active": false, "kinetic_energy": "Na 48%, O 30%, Zr 19%"}, {"frequency_cm-1": 169, "symmetry": "A2g", "relative_intensity": null, "raman_active": false, "kinetic_energy": "Na 69%, O 23%"}, {"frequency_cm-1": 193, "symmetry": "Eu (⊥ c)", "relative_intensity": 5, "raman_active": false, "kinetic_energy": "O 63%, Ge 24%"}, {"frequency_cm-1": 199, "symmetry": "Eg", "relative_intensity": null, "raman_active": true, "kinetic_energy": "O 68%, Ge 17%"}, {"frequency_cm-1": 203, "symmetry": "A2u (∥ c)", "relative_intensity": 5, "raman_active": false, "kinetic_energy": "O 49%, Zr 28%, Na 16%"}, {"frequency_cm-1": 213, "symmetry": "Eu (⊥ c)", "relative_intensity": 0, "raman_active": false, "kinetic_energy": "O 51%, Na 33%, Ge 17%"}, {"frequency_cm-1": 213, "symmetry": "A2g", "relative_intensity": null, "raman_active": false, "kinetic_energy": "Zr 57%, O 34%"}, {"frequency_cm-1": 229, "symmetry": "A1u", "relative_intensity": null, "raman_active": false, "kinetic_energy": "O 40%, Na 28%, Ge 18%"}, {"frequency_cm-1": 240, "symmetry": "Eu (⊥ c)", "relative_intensity": 0, "raman_active": false, "kinetic_energy": "O 66%, Zr 17%"}, {"frequency_cm-1": 241, "symmetry": "A1g", "relative_intensity": null, "raman_active": true, "kinetic_energy": "O 70%, Zr 27%"}, {"frequency_cm-1": 243, "symmetry": "Eg", "relative_intensity": null, "raman_active": true, "kinetic_energy": "O 66%"}, {"frequency_cm-1": 250, "symmetry": "A2u (∥ c)", "relative_intensity": 1, "raman_active": false, "kinetic_energy": "Na 63%, O 20%"}, {"frequency_cm-1": 266, "symmetry": "Eg", "relative_intensity": null, "raman_active": true, "kinetic_energy": "O 60%, Ge 23%, Zr 16%"}, {"frequency_cm-1": 267, "symmetry": "Eu (⊥ c)", "relative_intensity": 0, "raman_active": false, "kinetic_energy": "O 78%"}, {"frequency_cm-1": 282, "symmetry": "A1u", "relative_intensity": null, "raman_active": false, "kinetic_energy": "Na 59%, Zr 29%"}, {"frequency_cm-1": 287, "symmetry": "Eu (⊥ c)", "relative_intensity": 56, "raman_active": false, "kinetic_energy": "O 61%, Zr 21%"}, {"frequency_cm-1": 294, "symmetry": "Eg", "relative_intensity": null, "raman_active": true, "kinetic_energy": "O 69%, Ge 20%"}, {"frequency_cm-1": 294, "symmetry": "A2u (∥ c)", "relative_intensity": 17, "raman_active": false, "kinetic_energy": "O 71%, Na 19%"}, {"frequency_cm-1": 311, "symmetry": "Eu (⊥ c)", "relative_intensity": 0, "raman_active": false, "kinetic_energy": "O 58%, Ge 24%, Zr 16%"}, {"frequency_cm-1": 314, "symmetry": "A2g", "relative_intensity": null, "raman_active": false, "kinetic_energy": "O 72%, Ge 26%"}, {"frequency_cm-1": 325, "symmetry": "Eu (⊥ c)", "relative_intensity": 11, "raman_active": false, "kinetic_energy": "O 76%", "motion": "bends GeO₄ groups"}, {"frequency_cm-1": 325, "symmetry": "A1g", "relative_intensity": null, "raman_active": true, "kinetic_energy": "O 59%, Ge 33%", "motion": "bends GeO₄ groups"}, {"frequency_cm-1": 334, "symmetry": "Eg", "relative_intensity": null, "raman_active": true, "kinetic_energy": "O 68%, Zr 23%"}, {"frequency_cm-1": 342, "symmetry": "A1u", "relative_intensity": null, "raman_active": false, "kinetic_energy": "O 65%, Ge 31%", "motion": "bends GeO₄ groups"}, {"frequency_cm-1": 343, "symmetry": "Eu (⊥ c)", "relative_intensity": 0, "raman_active": false, "kinetic_energy": "O 62%, Ge 20%, Zr 17%", "motion": "bends GeO₄ groups"}, {"frequency_cm-1": 345, "symmetry": "A1g", "relative_intensity": null, "raman_active": true, "kinetic_energy": "O 98%", "motion": "bends GeO₄ groups"}, {"frequency_cm-1": 346, "symmetry": "A2u (∥ c)", "relative_intensity": 1, "raman_active": false, "kinetic_energy": "Ge 35%, Zr 29%, O 27%"}, {"frequency_cm-1": 350, "symmetry": "A2g", "relative_intensity": null, "raman_active": false, "kinetic_energy": "O 56%, Ge 38%", "motion": "bends GeO₄ groups"}, {"frequency_cm-1": 365, "symmetry": "Eg", "relative_intensity": null, "raman_active": true, "kinetic_energy": "O 81%", "motion": "bends GeO₄ groups"}, {"frequency_cm-1": 371, "symmetry": "Eg", "relative_intensity": null, "raman_active": true, "kinetic_energy": "O 82%, Ge 17%", "motion": "bends GeO₄ groups"}, {"frequency_cm-1": 375, "symmetry": "A1u", "relative_intensity": null, "raman_active": false, "kinetic_energy": "O 88%", "motion": "bends GeO₄ groups"}, {"frequency_cm-1": 388, "symmetry": "Eu (⊥ c)", "relative_intensity": 0, "raman_active": false, "kinetic_energy": "O 71%, Ge 20%", "motion": "bends GeO₄ groups"}, {"frequency_cm-1": 395, "symmetry": "A1u", "relative_intensity": null, "raman_active": false, "kinetic_energy": "O 80%, Zr 16%"}, {"frequency_cm-1": 404, "symmetry": "Eg", "relative_intensity": null, "raman_active": true, "kinetic_energy": "O 59%, Ge 22%, Zr 18%", "motion": "bends GeO₄ groups"}, {"frequency_cm-1": 414, "symmetry": "A2u (∥ c)", "relative_intensity": 27, "raman_active": false, "kinetic_energy": "O 62%, Ge 37%", "motion": "bends GeO₄ groups"}, {"frequency_cm-1": 430, "symmetry": "A1g", "relative_intensity": null, "raman_active": true, "kinetic_energy": "O 72%, Zr 16%", "motion": "bends GeO₄ groups"}, {"frequency_cm-1": 444, "symmetry": "Eg", "relative_intensity": null, "raman_active": true, "kinetic_energy": "O 61%, Ge 27%", "motion": "bends GeO₄ groups"}, {"frequency_cm-1": 479, "symmetry": "Eu (⊥ c)", "relative_intensity": 0, "raman_active": false, "kinetic_energy": "O 65%, Ge 24%", "motion": "bends GeO₄ groups"}, {"frequency_cm-1": 505, "symmetry": "A2g", "relative_intensity": null, "raman_active": false, "kinetic_energy": "O 71%, Ge 16%", "motion": "bends GeO₄ groups"}, {"frequency_cm-1": 724, "symmetry": "Eg", "relative_intensity": null, "raman_active": true, "kinetic_energy": "O 85%", "motion": "stretches Ge–O antisymmetrically"}, {"frequency_cm-1": 729, "symmetry": "Eu (⊥ c)", "relative_intensity": 100, "raman_active": false, "kinetic_energy": "O 85%", "motion": "stretches Ge–O antisymmetrically"}, {"frequency_cm-1": 745, "symmetry": "Eu (⊥ c)", "relative_intensity": 16, "raman_active": false, "kinetic_energy": "O 87%", "motion": "stretches Ge–O antisymmetrically"}, {"frequency_cm-1": 750, "symmetry": "A2u (∥ c)", "relative_intensity": 37, "raman_active": false, "kinetic_energy": "O 88%", "motion": "stretches Ge–O antisymmetrically"}, {"frequency_cm-1": 751, "symmetry": "Eg", "relative_intensity": null, "raman_active": true, "kinetic_energy": "O 87%", "motion": "stretches Ge–O antisymmetrically"}, {"frequency_cm-1": 764, "symmetry": "A1g", "relative_intensity": null, "raman_active": true, "kinetic_energy": "O 87%", "motion": "stretches Ge–O antisymmetrically"}, {"frequency_cm-1": 775, "symmetry": "Eu (⊥ c)", "relative_intensity": 12, "raman_active": false, "kinetic_energy": "O 89%", "motion": "stretches Ge–O antisymmetrically"}, {"frequency_cm-1": 778, "symmetry": "Eg", "relative_intensity": null, "raman_active": true, "kinetic_energy": "O 89%", "motion": "stretches Ge–O antisymmetrically"}, {"frequency_cm-1": 779, "symmetry": "A2g", "relative_intensity": null, "raman_active": false, "kinetic_energy": "O 86%", "motion": "stretches Ge–O antisymmetrically"}, {"frequency_cm-1": 852, "symmetry": "A1u", "relative_intensity": null, "raman_active": false, "kinetic_energy": "O 96%", "motion": "stretches Ge–O"}, {"frequency_cm-1": 869, "symmetry": "Eu (⊥ c)", "relative_intensity": 10, "raman_active": false, "kinetic_energy": "O 99%", "motion": "stretches Ge–O symmetrically"}, {"frequency_cm-1": 870, "symmetry": "Eg", "relative_intensity": null, "raman_active": true, "kinetic_energy": "O 97%", "motion": "stretches Ge–O symmetrically"}, {"frequency_cm-1": 902, "symmetry": "A1g", "relative_intensity": null, "raman_active": true, "kinetic_energy": "O 100%", "motion": "stretches Ge–O symmetrically"}, {"frequency_cm-1": 912, "symmetry": "A2g", "relative_intensity": null, "raman_active": false, "kinetic_energy": "O 90%", "motion": "stretches Ge–O antisymmetrically"}, {"frequency_cm-1": 919, "symmetry": "A2u (∥ c)", "relative_intensity": 10, "raman_active": false, "kinetic_energy": "O 90%", "motion": "stretches Ge–O antisymmetrically"}, {"frequency_cm-1": 929, "symmetry": "A1u", "relative_intensity": null, "raman_active": false, "kinetic_energy": "O 91%", "motion": "stretches Ge–O antisymmetrically"}]}, "structure": {"cell": {"a": 9.502, "c": 22.302}, "sites": [["Na", "6b", 0, 0, 0], ["Na", "18e", 0.3794, 0, 0.25], ["Zr", "12c", 0, 0, 0.1438], ["Ge", "18e", 0.7044, 0, 0.25], ["O", "36f", 0.0141, 0.1962, 0.6864], ["O", "36f", 0.0182, 0.1784, 0.4192]], "relaxed_in": "r²SCAN", "starting_structure": "a calculated one from the Materials Project"}, "ground_state": {"method": "r²SCAN", "program": "dft", "energy_above_hull_meV_per_atom": 14, "magnetic_order": "none"}, "notes_on_the_results": {"notes": ["The Born charges, as means over directions and each element's atoms, are 1.12 for Na, 5.40 for Zr, 3.48 for Ge and −2.14 for O. A line's dipole needn't follow from the mean Born charges, since their principal values run from −3.77 to −1.24 for O.", "The lowest vibration at Γ, at 18 cm⁻¹, is too near zero to tell whether the crystal would distort.", "The remaining notes are on the crystal's structure and ground state.", "The crystal's relaxation began in space group R-3 with 42 atoms in the primitive cell, and ended within 0.03 Å of the higher symmetry of space group R-3c."]}, "run_times": {"this_property": ["r²SCAN DFPT Γ-point phonons, permittivity and Born charges with their ground state (42 atoms, 16 k-points, further k-points of its own for the field's response): 2.9 min on 16 vCPUs (Intel Xeon)."]}}